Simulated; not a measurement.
{"formula": "C6H9AsO6", "space_group": "R3c", "property": "orbital make-up of the electronic states", "method": {"name": "r²SCAN+rVV10, with Löwdin's projections of the states", "program": "our DFT code", "known_error": "In our tests on 61 crystals, our DFT code and VASP agreed within 0.05 eV on a centre and 1 point on a share nine times in ten, but another choice of orbitals often changes a share by 10 to 60% of itself, and typically moves a centre by 0.1 eV, or by 0.3 for an early metal's d and 0.7 for a metal's p."}, "notes": ["Our DFT code projects the states on free atoms' orbitals, made orthogonal by Löwdin's method, and our own script averages over energy, so counts and shares are approximate.", "A shell's centre is the mean energy of the middle 80% of its filled states, over all its element's atoms, and its marks are the means around their 10% and 90% points. Its count includes its share of the bonds, so a formally empty shell has one too.", "What a shell has below the lowest energy that is counted, as in the 2s bands of N, O and F, is left out, so its count can be short.", "Energies are from the valence-band top, and states are counted down to −12 eV, or −17 for As 4s. A shell may have gaps between its marks, so its centre is a mean and needn't be a level. Weight in a distant band can pull a mark far out, and the centre too.", "The shares of the highest filled and the lowest empty state are means over any states that are degenerate with them. Those within 0.3 eV can differ, since a flatter band nearby can outweigh that state.", "The rest of the states lies in shells that aren't named, such as most elements' outer s, or in no orbital, as between the atoms.", "The remaining notes are on the crystal's structure and ground state.", "In a crystal of molecules, the gap in r²SCAN+rVV10 was typically 35 to 45% narrower than by G₀W₀ in our tests."], "values": {"filled_shells": {"C 2p": {"electrons_per_atom": 2.5, "centre_eV": -4.32, "lower_mark_eV": -6.4, "upper_mark_eV": -2.2}, "H 1s": {"electrons_per_atom": 0.6, "centre_eV": -4.08, "lower_mark_eV": -7.6, "upper_mark_eV": -2.7}, "As 4s": {"electrons_per_atom": 1.6, "centre_eV": -7.4, "lower_mark_eV": -12.0, "upper_mark_eV": -0.7}, "As 4p": {"electrons_per_atom": 1.7, "centre_eV": -3.71, "lower_mark_eV": -7.9, "upper_mark_eV": -0.5}, "O 2p": {"electrons_per_atom": 4.6, "centre_eV": -3.31, "lower_mark_eV": -7.2, "upper_mark_eV": -0.4}}, "shares_within_0.3_eV_of_the_valence_band_top_percent": {"O 2p": 71, "C 2p": 11, "As 4p": 8, "As 4s": 7, "H 1s": 1, "the rest": 3}, "shares_within_0.3_eV_of_the_conduction_band_bottom_percent": {"As 4p": 34, "C 2p": 30, "O 2p": 22, "H 1s": 6, "the rest": 8}, "shares_of_the_highest_filled_state_percent": {"O 2p": 72, "C 2p": 12, "As 4p": 7, "As 4s": 6, "H 1s": 1, "the rest": 2}, "shares_of_the_lowest_empty_state_percent": {"As 4p": 35, "C 2p": 28, "O 2p": 21, "H 1s": 7, "the rest": 9}}, "structure": {"cell": {"a": 12.818, "c": 9.26}, "sites": [["C", "18b", -0.0016, 0.4506, 0], ["C", "18b", 0.1047, 0.2263, 0.4089], ["H", "18b", 0.0082, 0.4687, 0.884], ["H", "18b", -0.006, 0.3639, 0.0153], ["H", "18b", 0.1975, 0.415, 0.3745], ["As", "6a", 0, 0, 0.4827], ["O", "18b", 0.0104, 0.1226, 0.3658], ["O", "18b", 0.0549, 0.2254, 0.0042]], "relaxed_in": "r²SCAN+rVV10", "starting_structure": "a measured one from the Crystallography Open Database"}, "ground_state": {"method": "r²SCAN+rVV10", "program": "our DFT code", "energy_above_hull_meV_per_atom": 145, "magnetic_order": "none"}, "notes_on_the_results": {"notes": ["The remaining notes are on the crystal's structure and ground state.", "Its volume ends 9% smaller than in the measured structure from which it began. The calculation leaves out thermal and zero-point expansion."]}, "run_times": {"this_property": ["Our DFT code, r²SCAN+rVV10 single point with density of states (44 atoms, 4×4×4 k-mesh, 8×8×8 k-mesh for the density of states): 2.5 min on 16 vCPUs (Intel Xeon)."]}}